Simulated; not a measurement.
{"series": "Loss of CO from M(acac)(CO)2 as a neutral molecule, in the gas", "what_changes": "the central atom, M", "about": "These values are gathered from the members' own records, and the series may have further members that aren't given here. A pair of members is compared in the methods that have both. The methods disagree on it if two put it in opposite orders, each by more than any stated margin, and it's otherwise too close to tell if one is within that margin. Signs are counted likewise. A percentage is null where the mean size is within the margin. Agreement between methods doesn't show that they're right.", "quantities": [{"quantity": "the reaction's enthalpy at 298 K, in kJ/mol", "methods_and_checks": ["Single points, in Gaussian bases, on PBE0-D3(BJ) structures, with shared vibrational and spin–orbit terms. CCSD(T) is in a triple-zeta basis, with MP2's correction to quadruple zeta. A member may never have been made. The check that follows covers only the members that are marked as within it. On 25 measured binding enthalpies of neutral ligands (mostly CO on transition metals, and amines and ethers on group 13), ωB97M-V is off by a mean of 13 kJ/mol (12%), and misses the marks that were set beforehand."], "members": [{"member": "Co(acac)(CO)2", "note": "It's within the check. The methods disagree on the spin of Co(acac)(CO)2: the singlet is lower in r²SCAN-D4 and ωB97M(2). Every value is for the triplet. The DFT code warned of Co(acac)(CO) in CCSD(T) (other roots), so that method's value is less sure.", "ωB97M-V": 74.1, "PBE0-D3(BJ)": 91.0, "r²SCAN-D4": 118.0, "ωB97M(2)": 106.4, "CCSD(T)": 90.3}, {"member": "Ir(acac)(CO)2", "ωB97M-V": 273.8, "PBE0-D3(BJ)": 302.5, "r²SCAN-D4": 311.5, "ωB97M(2)": 292.5, "CCSD(T)": 284.5}], "agreement": {"margin": 4.0, "all methods": {"on_each_member's_sign": {"agree": 2, "disagree": 0}, "on_each_pair's_order": {"agree": 1, "disagree": 0}}, "PBE0-D3(BJ) against ωB97M-V": {"on_each_member's_sign": {"agree": 2, "disagree": 0}, "on_each_pair's_order": {"agree": 1, "disagree": 0}, "mean_difference": 22.8, "mean_absolute_difference_as_percent_of_the_mean_size": 13.1, "mean_absolute_difference_in_changes_between_members_as_percent_of_their_mean_size": 5.9}, "r²SCAN-D4 against ωB97M-V": {"on_each_member's_sign": {"agree": 2, "disagree": 0}, "on_each_pair's_order": {"agree": 1, "disagree": 0}, "mean_difference": 40.8, "mean_absolute_difference_as_percent_of_the_mean_size": 23.5, "mean_absolute_difference_in_changes_between_members_as_percent_of_their_mean_size": 3.1}, "ωB97M(2) against ωB97M-V": {"on_each_member's_sign": {"agree": 2, "disagree": 0}, "on_each_pair's_order": {"agree": 1, "disagree": 0}, "mean_difference": 25.5, "mean_absolute_difference_as_percent_of_the_mean_size": 14.7, "mean_absolute_difference_in_changes_between_members_as_percent_of_their_mean_size": 6.8}, "CCSD(T) against ωB97M-V": {"on_each_member's_sign": {"agree": 2, "disagree": 0}, "on_each_pair's_order": {"agree": 1, "disagree": 0}, "mean_difference": 13.4, "mean_absolute_difference_as_percent_of_the_mean_size": 7.7, "mean_absolute_difference_in_changes_between_members_as_percent_of_their_mean_size": 2.8}}}, {"quantity": "the length of the bond that breaks, in Å", "methods_and_checks": ["Relaxed in PBE0-D3(BJ), in the DFT code. On 33 measured gas-phase bond lengths, PBE0-D3(BJ) is off by a mean of 0.009 Å (0.5%), and passes the marks that were set beforehand."], "members": [{"member": "Co(acac)(CO)2", "PBE0-D3(BJ)": 1.844}, {"member": "Ir(acac)(CO)2", "PBE0-D3(BJ)": 1.832}]}]}